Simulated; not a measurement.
{"formula": "Mg2Pb", "space_group": "Fm-3m", "property": "sound speeds, the Debye temperature, and rough estimates of the thermal conductivity", "method": {"name": "Christoffel's equation for sound, starting from the crystal as relaxed in OFR2", "program": "VASP 6.6.1", "run_in": "OFR2", "by_quantity": ["Debye temperature, longitudinal speed of sound, transverse speed of sound: OFR2, from the elastic constants"], "in_general": "The elastic constants, from strained cells in the ground state's own method, give the speeds and the Debye temperature. Cahill's model gives the conductivity of a glass, and Slack's formula a rough one for the crystal, with no scattering calculated and the anharmonicity guessed from Poisson's ratio. In our test on 51 measured crystals, with r²SCAN's elastic constants, Slack's was typically off by a factor of 2.6, either way. The ground state's own program gives the stresses. Our own scripts fit the elastic constants to them, and apply the published formulas."}, "values": {"longitudinal_sound_speed_of_a_polycrystal_in_km/s": 3.9, "shear_sound_speed_of_a_polycrystal_in_km/s": 2.41, "Debye_mean_of_the_sound_speeds_in_km/s": 2.65, "highest_sound_speed_in_any_direction_in_km/s": 4.02, "lowest_sound_speed_in_any_direction_in_km/s": 2.2, "acoustic_impedance_of_a_polycrystal_in_MRayl": 21.3, "Debye_temperature_from_the_elastic_constants_in_K": 267, "least_lattice_thermal_conductivity_at_300_K_by_Cahill's_model_in_W/(m_K)": 0.53, "lattice_thermal_conductivity_at_300_K_by_Slack's_formula_in_W/(m_K)": 16.2}, "structure": {"cell": {"a": 6.775}, "sites": [["Mg", "8c", 0.25, 0.25, 0.25], ["Pb", "4a", 0, 0, 0]], "relaxed_in": "OFR2", "starting_structure": "a measured one from the Crystallography Open Database"}, "notes_on_the_results": {"notes": ["Sound, from the elastic constants by VASP's OFR2: in a polycrystal 3.90 km/s lengthwise and 2.41 in shear, from a bulk modulus of 40.6 GPa, a shear modulus of 31.7 GPa and a density of 5.46 g/cm³. Its acoustic impedance is 21.3 MRayl.", "The three waves' speeds in km/s are 3.73, 2.56 and 2.56 along a. Over all directions they range from 2.20 to 4.02.", "Debye temperature: 267 K, from a mean speed of 2.65 km/s, which is over the single crystal's directions and weights the slowest waves most.", "Cahill's model gives 0.53 W/(m K) at 300 K for the conductivity that its lattice would have as a glass, which is roughly the least that it could have.", "Slack's formula gives 16 W/(m K) at 300 K, for 3 atoms in the primitive cell and a Grüneisen parameter of 1.25, which is only guessed from Poisson's ratio, 0.19. No scattering of phonons was calculated."]}, "run_times": {"this_calculation": ["The learned potential PET-OMat, finite-difference Hessian to precondition DFT's relaxation, 2 runs (3 atoms): 11 s each on 4 vCPUs (AMD EPYC).", "VASP, OFR2 relaxation in a fixed cell for the elastic constants, 2 runs (3 atoms, 16×16×16 k-mesh, 2 steps): 13 to 16 min each on 32 vCPUs (AMD EPYC).", "Together these used 16 vCPU-hours."]}}